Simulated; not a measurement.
{"formula": "Cd2InPaO6", "space_group": "R3", "property": "electric field gradients and quadrupole couplings", "method": {"name": "r²SCAN", "program": "dft", "known_error": "In our tests on 74 crystals, 83 quadrupole couplings of various elements lay typically 10% from the measured ones, and within 25% four times in five, though small ones can be far off."}, "notes": ["The gradients are for atoms at rest. Vzz is the tensor's principal value of largest size. A coupling is the size of eQVzz/h, for the isotope's tabulated quadrupole moment Q (Stone, IAEA, INDC(NDS)-0833, 2021). A site's number counts its element's sites in the structure's order. The gradients are calculated with harder PAW data than usual, which can change the gradients at elements other than Pa by about a tenth.", "Spin–orbit coupling is left out, which can move the gradients at and beside In and Pa. In our tests it moved some heavy elements' by next to nothing, and Bi's in Bi₂Se₃ by over half.", "The remaining notes are on the crystal's structure and ground state.", "Few compounds of Pa have been made, so a missing competing phase is likelier than usual.", "Where empty 5f levels set the gap, that in r²SCAN can be far narrower than a hybrid functional's, and we haven't tested it against measurement.", "With spin–orbit coupling a gap in r²SCAN is usually too narrow, so it needn't be nearer the real one than the gap without."], "caution": "Some of these results are doubtful; see the notes after them.", "values": {"sites": {"Cd1": {"Vzz_1e21_V_per_m2": 9.91, "asymmetry": 0.0}, "Cd2": {"Vzz_1e21_V_per_m2": 9.68, "asymmetry": 0.0}, "In": {"Vzz_1e21_V_per_m2": 1.18, "asymmetry": 0.0, "isotope": "115In", "quadrupole_coupling_size_MHz": 22.0, "highest_NQR_line_MHz": 3.66}, "Pa": {"Vzz_1e21_V_per_m2": 2.02, "asymmetry": 0.0, "Vzz_axis": "along c"}, "O1": {"Vzz_1e21_V_per_m2": -2.75, "asymmetry": 0.67, "isotope": "17O", "quadrupole_coupling_size_MHz": 1.7, "highest_NQR_line_MHz": 0.475}, "O2": {"Vzz_1e21_V_per_m2": -3.43, "asymmetry": 0.95, "isotope": "17O", "quadrupole_coupling_size_MHz": 2.12, "highest_NQR_line_MHz": 0.566}}}, "structure": {"cell": {"a": 5.678, "c": 14.945}, "sites": [["Cd", "3a", 0, 0, 0], ["Cd", "3a", 0, 0, 0.4992], ["In", "3a", 0, 0, 0.7191], ["Pa", "3a", 0, 0, 0.2185], ["O", "9b", 0.051, 0.6977, 0.2912], ["O", "9b", 0.0525, 0.3516, 0.7909]], "relaxed_in": "r²SCAN", "starting_structure": "a calculated one from the Alexandria database"}, "ground_state": {"method": "r²SCAN", "program": "dft", "energy_above_hull_meV_per_atom": 52, "magnetic_order": "none"}, "notes_on_the_results": {"notes": ["Where the asymmetry is near 1, Vzz's sign and axis say little."]}, "run_times": {"this_property": ["r²SCAN single point with electric field gradients (10 atoms, 320 k-points, 800 eV cutoff): 86 s on 4 vCPUs (Intel Xeon)."]}}